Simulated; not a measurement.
{"formula": "KBCl4", "space_group": "P2_1/m", "property": "band gap under pressure", "method": {"name": "r²SCAN+rVV10, from cells of slightly less and more volume with the shape and atoms relaxed, at 0 K", "program": "dft", "known_error": "In our tests of r²SCAN on nine mostly stiff crystals without moments, the gap's dE/d ln V was on average 1.0 eV from the measured one and its dE/dP 7 meV per GPa, though a soft crystal's error per GPa can be many times that."}, "notes": ["The remaining notes are on the crystal's structure and ground state.", "The gap of a halide in r²SCAN+rVV10 is typically 25 to 35% too narrow, by our tests."], "caution": "Some of these results are doubtful; see the notes after them.", "structure": {"cell": {"a": 5.892, "b": 9.005, "c": 6.028, "beta": 98.04}, "sites": [["K", "2e", 0.1272, 0.25, 0.2257], ["B", "2e", 0.612, 0.25, 0.7283], ["Cl", "2e", 0.2978, 0.25, 0.7423], ["Cl", "2e", 0.6561, 0.25, 0.4289], ["Cl", "4f", 0.2545, 0.5832, 0.1261]], "relaxed_in": "r²SCAN+rVV10", "starting_structure": "a calculated one from the Open Quantum Materials Database"}, "values": {"gap_slope_with_pressure_meV_per_GPa": 176, "gap_slope_with_log_volume_eV": -2.13, "least_direct_gap_slope_with_log_volume_eV": 0.99, "hydrostatic_bulk_modulus_GPa": 12.1}, "ground_state": {"method": "r²SCAN+rVV10", "program": "dft", "energy_above_hull_meV_per_atom": 12, "band_gap_eV": 6.48, "magnetic_order": "none"}, "notes_on_the_results": {"notes": ["With 2% less and more volume (steps of 0.02 in ln V), and the shape and atoms relaxed, the pressure changes by +0.26 and −0.23 GPa, which is a bulk modulus of 12.1 GPa. Each 1% of volume changes a by 0.20%, b by 0.53% and c by 0.27%, and the angles too.", "The r²SCAN+rVV10 gap changes by +41 meV when squeezed and by −44 meV when stretched, so dE/d ln V is −2.13 eV and dE/dP is 176.5 meV per GPa.", "The least direct gap changes by −23 meV when squeezed and by +17 meV when stretched, so its dE/d ln V is 0.99 eV and its dE/dP is −82.4 meV per GPa.", "A slope of under 1 eV in the volume is within the method's error, so even its sign is unsure.", "The remaining notes are on the crystal's structure and ground state.", "The crystal lies 12 meV per atom above another structure of this formula, one from our own calculations in space group I-42m."]}, "run_times": {"this_property": ["r²SCAN+rVV10 relaxation in a fixed cell, 9 runs (12 atoms, 120 k-points): from 6 s (2 steps) to 30 s (5 steps) on 16 vCPUs, summing to 2.0 min.", "r²SCAN+rVV10 single point with band energies, 3 runs (12 atoms, 36 k-points): from 7 s to 8 s (both of those: bands at 48 k-points) on 16 vCPUs (Intel Xeon), summing to 23 s.", "Together these used 39 vCPU-minutes."]}}